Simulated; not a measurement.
{"formula": "Na2Ra2UO2S4", "space_group": "P-1", "property": "electric field gradients and quadrupole couplings", "method": {"name": "r²SCAN", "program": "dft", "known_error": "In our tests on 74 crystals, 83 quadrupole couplings of various elements lay typically 10% from the measured ones, and within 25% four times in five, though small ones can be far off."}, "notes": ["The gradients are for atoms at rest. Vzz is the tensor's principal value of largest size. A coupling is the size of eQVzz/h, for the isotope's tabulated quadrupole moment Q (Stone, IAEA, INDC(NDS)-0833, 2021). A site's number counts its element's sites in the structure's order. The gradients are calculated with harder PAW data than usual, which can change the gradients at elements other than U by about a tenth.", "Spin–orbit coupling is left out, which can move the gradients at and beside U. In our tests it moved some heavy elements' by next to nothing, and Bi's in Bi₂Se₃ by over half.", "The remaining notes are on the crystal's structure and ground state.", "Nearly all the compounds of Ra from which the hull is built are copies of like elements' compounds, so a missing competing phase is likelier than usual.", "The gap in r²SCAN is typically 20 to 30% too narrow, by our tests."], "caution": "Some of these results are doubtful; see the notes after them.", "structure": {"cell": {"a": 6.597, "b": 6.73, "c": 6.824, "alpha": 81.03, "beta": 67.33, "gamma": 74.58}, "sites": [["Na", "2i", 0.1049, 0.4098, 0.2135], ["Ra", "2i", 0.4165, 0.8059, 0.3199], ["U", "1a", 0, 0, 0], ["O", "2i", 0.224, 0.0914, 0.0492], ["S", "2i", 0.107, 0.2014, 0.6162], ["S", "2i", 0.3079, 0.6646, 0.8322]], "relaxed_in": "r²SCAN", "starting_structure": "a guess, made by putting other elements into another crystal's structure, with its cell estimated from like compounds, by learned potentials and a fit to DFT's volumes"}, "values": {"sites": {"Na": {"Vzz_1e21_V_per_m2": -0.94, "asymmetry": 0.98, "isotope": "23Na", "quadrupole_coupling_size_MHz": 2.36, "highest_NQR_line_MHz": 1.36}, "Ra": {"Vzz_1e21_V_per_m2": 19.1, "asymmetry": 0.62}, "U": {"Vzz_1e21_V_per_m2": 21.6, "asymmetry": 0.08, "Vzz_axis": "towards a neighbouring O"}, "O": {"Vzz_1e21_V_per_m2": 1.15, "asymmetry": 0.51, "isotope": "17O", "quadrupole_coupling_size_MHz": 0.711, "highest_NQR_line_MHz": 0.204}, "S1": {"Vzz_1e21_V_per_m2": -2.34, "asymmetry": 0.22, "isotope": "33S", "quadrupole_coupling_size_MHz": 3.92, "highest_NQR_line_MHz": 1.98}, "S2": {"Vzz_1e21_V_per_m2": -1.32, "asymmetry": 0.46, "isotope": "33S", "quadrupole_coupling_size_MHz": 2.21, "highest_NQR_line_MHz": 1.15}}}, "ground_state": {"method": "r²SCAN", "program": "dft", "energy_above_hull_meV_per_atom": 0, "magnetic_order": "none"}, "notes_on_the_results": {"notes": ["Where the asymmetry is near 1, Vzz's sign and axis say little."]}, "run_times": {"this_property": ["r²SCAN single point with electric field gradients (11 atoms, 150 k-points, 800 eV cutoff): 18 s on 16 vCPUs (AMD EPYC)."]}}